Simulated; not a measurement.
{"formula": "TiNb2Mo6", "space_group": "P-1", "property": "Bader charges", "method": {"name": "r²SCAN, with Bader's analysis of the density", "program": "our DFT code", "known_error": "In our tests on over 100 crystals, our DFT code's and VASP's mean charges of an element differed by 0.01 e in the median, and by about 0.3 e at most, in perchlorates, where our DFT code's match a calculation with all the electrons."}, "notes": ["Sites are numbered by element in the order of the structure's list, and are given only where an element's atoms differ by 0.05 e or more.", "A Bader charge is not an oxidation state: in a salt it's usually smaller, and in an alloy it also counts how the atoms share the space.", "Our own script averages the atoms' charges, and gives any maximum of the density on a bond between two like atoms of a non-metal or metalloid to those atoms.", "Electrons between the atoms, as in an electride, count as an atom's unless the density has a maximum there."], "values": {"mean_charges_e": {"Ti": 1.13, "Nb": 0.46, "Mo": -0.34}, "charges_of_unlike_sites_e": {"Mo1": -0.28, "Mo2": -0.38, "Mo3": -0.37}, "mean_basin_volumes_Å3": {"Ti": 10.4, "Nb": 15.1, "Mo": 17.4}}, "structure": {"cell": {"a": 2.8, "b": 6.874, "c": 7.745, "alpha": 100.96, "beta": 90.16, "gamma": 97.89}, "sites": [["Ti", "1a", 0, 0, 0], ["Nb", "2i", 0.1138, 0.3321, 0.5577], ["Mo", "2i", 0.233, 0.6681, 0.1083], ["Mo", "2i", 0.3431, 0.002, 0.6698], ["Mo", "2i", 0.4524, 0.3314, 0.2168]], "relaxed_in": "r²SCAN", "starting_structure": "a calculated one from the Alexandria database"}, "ground_state": {"method": "r²SCAN", "program": "our DFT code", "energy_above_hull_meV_per_atom": 44, "magnetic_order": "none"}, "run_times": {"this_property": ["Our DFT code, r²SCAN single point with Bader charges (9 atoms, 648 k-points): 29 s on 16 vCPUs (AMD EPYC)."]}}